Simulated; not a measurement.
{"fragment": "SiI3N(C(CH3)(NCH3))(CH3)", "formula": "SiC4H9N2I3", "face": "IrSi(011)", "about": "Part of a network of reactions for the thermal atomic layer deposition of IrSi on itself. The slab was cut from the crystal at rev-vdW-DF2's lattice (a = 5.556, b = 3.295, c = 6.265 Å), and is 7.4 Å thick, with its lowest 50% of atoms held and Si outermost. In rev-vdW-DF2 it had the lowest surface energy, by only 1 to 3%, of 38 endings of 9 low-index faces that aren't polar, each in its smallest cell, at chemical potentials midway between those of the film's equilibria with its two neighbouring solids. In rev-vdW-DF2's tests of this slab with Cl, CO and an adatom, a finer k-mesh than the energies' moved an energy of adsorption by up to 0.03 eV (1.6%), and more held layers by 0.07 eV (4.1%), where the percentages are of those energies' mean size.", "method": "Plane-wave PAW DFT. rev-vdW-DF2 made the structures and vibrations, from starts that learned potentials proposed, and r²SCAN+rVV10, optB88-vdW and RPBE are single points on those structures. optB88-vdW is close kin to rev-vdW-DF2, so their agreement shows little, and RPBE has no dispersion, so it binds large fragments too weakly. A star marks what is adsorbed. Each fragment is alone in its cell on a clean face, where a film that grows is crowded and rough. Energies are electronic, with no zero-point energy unless they say so. The slab is Ir48Si48, with its lowest 48 atoms held, in a cell of 1.57 nm² by 27.5 Å, with a dipole correction. Its k-mesh is 2×2 shifted for structures and 2×2 shifted for energies, which are extrapolated from a Gaussian smearing of 0.2 eV. Each energy had a search for lower electronic states. rev-vdW-DF2's also tested for a magnet, and the other methods have spin only where it found one. Free molecules and solids were relaxed in rev-vdW-DF2 too, in cells and meshes of their own, and each method has one cutoff for them and the slab. Atoms count as bonded within 1.22 times the sum of their covalent radii plus 0.1 Å, and hollows of different stacking aren't told apart. Wavenumbers are with the slab held still, so by the reduced mass the stretch of a bond to one of its atoms is too low, by up to about half where that atom is much the lighter.", "search": "The learned potential PET-MAD relaxed 112 starts, which were made by bringing the free molecule down onto the face, so a form that lies behind a barrier isn't among them. It then tried 96 changes to the lowest. Another learned potential relaxed 144 more starts. DFT relaxed 4 of the proposed structures.", "known_errors": ["Against 9 binding energies of H, O and small molecules on Ru, Rh and Ir, derived from measurements, the mean absolute error was 0.33 eV (29% of the mean size) in rev-vdW-DF2, 0.49 (43%) in r²SCAN+rVV10, 0.33 (29%) in optB88-vdW and 0.29 (25%) in RPBE. In rev-vdW-DF2, all of them were too strong. RPBE's error is mostly that of NH₃ and two alkanes, which it binds too weakly or not at all. In rev-vdW-DF2, 7 differences between them of over 0.2 eV (0.61 on average) were 25% off, and 100% had the right sign. So rev-vdW-DF2 missed our pass mark (0.2 eV and 25%, with differences under 50% off and 85% right in sign). Trends between faces are barely tested. No measured case had a halogen, a precursor or a large ligand, or was on Mo or a compound.", "A random 75 early fragments were searched again, about three times as hard and from another seed. In rev-vdW-DF2 that found a state over 0.1 eV lower (3% of a mean formation energy) in 6 of them, by at most 0.8 eV. The larger ones among them had had about 50 to 65 starts on PET-MAD, where later ones have 112."], "adsorption_energy_eV": {"reaction": "SiI3N(C(CH3)(NCH3))(CH3)(g) → SiI3N(C(CH3)(NCH3))(CH3)*", "rev-vdW-DF2": -1.49, "r²SCAN+rVV10": -1.76, "optB88-vdW": -1.63, "RPBE": 0.37, "range": "2.13 eV, 162% of their mean size (0.27 eV without RPBE)", "signs": "differ, but only by RPBE's"}, "formation_energy_eV": {"reaction": "4 CH4(g) + 2 NH3(g) + SiH4(g) + 3 HI(g) → SiI3N(C(CH3)(NCH3))(CH3)* + 10 H2(g)", "rev-vdW-DF2": 0.34, "r²SCAN+rVV10": 0.57, "optB88-vdW": 0.07, "RPBE": 3.68, "range": "3.61 eV, 310% of their mean size (0.50 eV without RPBE)", "signs": "agree"}, "desorption": {"about": "Whole, by detailed balance with an ideal gas, assuming that every collision sticks with no barrier, on 15 sites a nm². It may react sooner. The adsorbate's atoms vibrate harmonically on a rigid slab, with imaginary modes and those under 50 cm⁻¹ raised to that, which understates the entropy of what is loosely bound.", "°C": [200, 300, 400], "rev-vdW-DF2_zero_point_change_on_adsorbing_eV": 0.04, "free_energy_of_adsorption_at_10_Pa_eV": {"rev-vdW-DF2": [0.17, 0.51, 0.84], "r²SCAN+rVV10": [-0.1, 0.24, 0.57], "optB88-vdW": [0.03, 0.37, 0.7]}, "log10_rate_constant_per_s": {"rev-vdW-DF2": [5.4, 8.0, 9.8], "r²SCAN+rVV10": [2.5, 5.6, 7.8], "optB88-vdW": [3.9, 6.8, 8.8], "range": [2.9, 2.4, 2.0]}, "unbound_at_this_structure_or_too_weakly_bound_for_a_rate_in": ["RPBE"]}, "in_rev-vdW-DF2": {"bonded": "N to 1 Si", "bonds_to_the_slab_Å": {"N5–Si(s)": [1.93]}, "own_bonds_Å": {"C1–N5": 1.48, "N5–C6": 1.32, "C6–C7": 1.5, "C6–N11": 1.36, "N11–C12": 1.48, "N11–Si16": 1.78, "Si16–I17": 2.47, "Si16–I18": 2.47, "Si16–I19": 2.48}, "bader_charge_e": -0.13, "bader_charges_e": {"C1": 0.28, "N5": -1.34, "C6": 1.02, "C7": 0.02, "N11": -1.45, "C12": 0.27, "Si16": 1.86, "I17": -0.31, "I18": -0.41, "I19": -0.44}, "work_function_eV": {"clean": 4.95, "with_it": 4.01}, "largest_move_of_a_slab_atom_Å": 0.18, "wavenumbers_cm-1": "12 18 21 25 39 44 64 75 84 102 113 141 162 172 188 217 232 239 265 290 349 398 404 422 449 496 596 676 855 949 1001 1035 1047 1084 1089 1122 1167 1336 1350 1378 1399 1405 1411 1419 1432 1437 1442 1512 2908 2919 2945 2968 2991 3004 3015 3021 3069", "poses_and_their_eV_above_it_on_the_structures_mesh": [["N to 1 Si", 0.0], ["N to 1 Si", 0.03]], "structure_Å": "C1 0.00 0.00 2.28; H2 0.35 -1.03 2.10; H3 0.26 0.32 3.30; H4 0.51 0.66 1.56; N5 -1.45 0.12 2.05; C6 -2.25 -0.31 3.02; C7 -1.68 -1.13 4.14; H8 -2.46 -1.48 4.83; H9 -1.11 -1.99 3.75; H10 -0.99 -0.51 4.72; N11 -3.56 0.06 3.08; C12 -3.97 1.39 2.58; H13 -4.45 1.34 1.59; H14 -3.07 2.03 2.49; H15 -4.66 1.85 3.30; Si16 -4.87 -0.93 3.78; I17 -6.91 -0.46 2.48; I18 -4.39 -3.33 3.47; I19 -5.07 -0.32 6.18; Si(s) -1.87 0.34 0.18"}, "run_times": ["a search for a fragment's poses with the learned potential PET-MAD (115 atoms): 1,540 s on 16 vCPUs (Intel Xeon).", "relaxations with a learned potential, and not DFT (115 atoms): 43 s on one shared H100.", "rev-vdW-DF2 relaxation of a slab, 5 runs (96 to 115 atoms): 55 to 764 s each on 16 vCPUs (AMD EPYC, Intel Xeon).", "rev-vdW-DF2 single point on a slab, with a search for lower electronic states, 3 runs (96 to 115 atoms): 26 to 563 s each on 16 vCPUs (AMD EPYC).", "r²SCAN+rVV10 single point on a slab, with a search for lower electronic states, 2 runs (96 to 115 atoms): 161 to 207 s each on 16 vCPUs (AMD EPYC).", "optB88-vdW single point on a slab, with a search for lower electronic states, 2 runs (96 to 115 atoms): 31 to 81 s each on 16 vCPUs (AMD EPYC, Intel Xeon).", "RPBE single point on a slab, with a search for lower electronic states, 2 runs (96 to 115 atoms): 26 to 62 s each on 16 vCPUs (AMD EPYC, Intel Xeon).", "rev-vdW-DF2 force constants of an adsorbate by finite differences in the DFT code, 4 runs (115 atoms): 703 to 1,727 s each on 16 vCPUs (AMD EPYC, Intel Xeon)."]}